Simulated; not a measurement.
{"formula": "AgBiZnO4", "space_group": "Imma", "property": "plasma frequency and Fermi velocity", "method": {"name": "r²SCAN", "program": "The DFT code and BoltzTraP2 26.3.1", "known_error": "In our tests on 28 metals, its plasma frequencies missed the measured ones by 13% in the median and were mostly too high, most of all in the magnets Fe and FeSn, at 1.7 and 2.6 times the measured."}, "notes": ["BoltzTraP2 interpolated the bands from 463 irreducible k-points. The sums over the Fermi surface are at 300 K, without spin–orbit coupling. The plasma frequency is Drude's, unscreened. All electrons are taken to have one mean free path λ, which isn't calculated. Correlations that make electrons heavier are left out.", "The remaining notes are on the crystal's structure and ground state.", "r²SCAN puts Cu's and Ag's filled d levels too high, so such a compound's gap is typically 0.8 to 1.5 eV too narrow, and can close."], "caution": "Some of these results are doubtful; see the notes after them.", "structure": {"cell": {"a": 6.229, "b": 6.68, "c": 9.258}, "sites": [["Ag", "4e", 0, 0.25, 0.657], ["Bi", "4a", 0, 0, 0], ["Zn", "4c", 0.25, 0.25, 0.25], ["O", "8h", 0, 0.0414, 0.2242], ["O", "8i", 0.2252, 0.25, 0.0069]], "relaxed_in": "r²SCAN", "starting_structure": "a calculated one from the Alexandria database"}, "values": {"plasma_frequency_eV": 0.52, "rms_fermi_velocity_1e5_m_per_s": 1.46, "resistivity_times_mean_free_path_1e-16_ohm_m2": 378, "lowest_plasma_frequency_eV": 0.45, "highest_plasma_frequency_eV": 0.58, "resistivity_times_mean_free_path_along_best_axis_1e-16_ohm_m2": 337, "resistivity_times_mean_free_path_along_worst_axis_1e-16_ohm_m2": 489}, "ground_state": {"method": "r²SCAN", "program": "dft", "energy_above_hull_meV_per_atom": 80, "magnetic_order": "none"}, "notes_on_the_results": {"notes": ["The plasma frequency is 0.58 eV along c, 0.53 along a and 0.45 along b, with a root mean square of 0.52. On their own k-mesh, these sums have 0.067 states per eV and atom at the Fermi level.", "The resistivity times λ is 337 × 10⁻¹⁶ Ω m² along a, 343 along c and 489 along b, with a harmonic mean of 378.", "In this method it has few carriers, whose number rests on a slight overlap of the bands, so these figures are only rough.", "The remaining notes are on the crystal's structure and ground state.", "Spin–orbit coupling takes the ground state's density of states at the Fermi level from 0.08 to 0.00 per eV per atom."]}, "run_times": {"this_property": ["r²SCAN single point with band energies, 5 runs (14 atoms, 288 k-points): from 11 s (bands at 72 k-points) to 25 s (bands at 320 k-points) on 16 vCPUs, summing to 88 s.", "BoltzTraP2, band interpolation and Boltzmann transport, 3 runs (14 atoms, 6 bands): from 3 s (72 irreducible k-points) to 4 s (463 irreducible k-points) on 4 vCPUs (AMD EPYC), summing to 10 s.", "Together these used 24 vCPU-minutes."]}}